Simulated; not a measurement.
{"formula": "Cs2ZnGe3Se8", "space_group": "P2_12_12_1", "property": "relaxed structure and ground state", "method": {"name": "r²SCANh", "program": "dft", "in_general": "The crystal is relaxed with density functional theory in a plane-wave PAW code, using r²SCANh, a hybrid of r²SCAN with a tenth of exact exchange, with spin. DFT starts from a learned potential's guess (PET-MAD or PET-OMat) where that lies near the starting structure, and from the starting structure too where the guess goes far. A few collinear magnetic orders are tried wherever a moment survives, and the relaxation keeps the starting symmetry unless such an order lowers it. All this is at 0 K, for perfectly ordered crystals, without zero-point energy, spin–orbit coupling, a Hubbard U or long-range dispersion forces. Here r²SCAN relaxes each crystal first and searches its magnetic orders. r²SCANh then relaxes it again on a coarser k-mesh, and its energy is corrected to the usual mesh by the change that r²SCAN shows between the two. That leaves an error of about 2 meV per atom in an insulator, and up to 20 in a metal. Where both functionals give a crystal no moments and a gap of over 0.15 eV, and r²SCAN shows that the coarser mesh displaces its structure, that is corrected in the same way."}, "values": {"volume_Å3_per_atom": 31.79, "density_g_per_cm3": 4.41, "formation_energy_eV_per_atom": -0.796, "band_gap_eV": 2.4, "least_direct_gap_eV": 2.4, "magnetic_order": "none"}, "structure": {"cell": {"a": 7.627, "b": 13.141, "c": 17.763}, "sites": [["Cs", "4a", 0.2399, 0.1963, 0.3504], ["Cs", "4a", 0.248, 0.1276, 0.945], ["Zn", "4a", 0.0103, 0.996, 0.6507], ["Ge", "4a", 0.011, 0.5225, 0.3477], ["Ge", "4a", 0.2329, 0.5494, 0.6804], ["Ge", "4a", 0.2393, 0.5532, 0.0183], ["Se", "4a", 0.0021, 0.9066, 0.0466], ["Se", "4a", 0.0021, 0.9109, 0.26], ["Se", "4a", 0.014, 0.11, 0.7611], ["Se", "4a", 0.0167, 0.1067, 0.5374], ["Se", "4a", 0.2294, 0.3749, 0.641], ["Se", "4a", 0.2388, 0.1238, 0.1512], ["Se", "4a", 0.2393, 0.3774, 0.8464], ["Se", "4a", 0.242, 0.3785, 0.0565]], "relaxed_in": "r²SCANh", "starting_structure": "a measured one from the Crystallography Open Database", "before_relaxation": {"space_group": "P2_12_12_1", "cell": {"a": 7.576, "b": 12.619, "c": 17.654}, "sites": [["Cs", "4a", 0.2452, 0.1851, 0.3484], ["Cs", "4a", 0.2486, 0.1255, 0.9464], ["Zn", "4a", 0.0125, 0.9973, 0.6516], ["Ge", "4a", 0.0114, 0.5195, 0.3476], ["Ge", "4a", 0.2362, 0.549, 0.679], ["Ge", "4a", 0.2377, 0.5607, 0.0168], ["Se", "4a", 0.003, 0.8973, 0.0482], ["Se", "4a", 0.0045, 0.9037, 0.2612], ["Se", "4a", 0.0162, 0.1115, 0.7648], ["Se", "4a", 0.0212, 0.1159, 0.5392], ["Se", "4a", 0.2362, 0.367, 0.6411], ["Se", "4a", 0.2372, 0.1281, 0.1502], ["Se", "4a", 0.2383, 0.3751, 0.8447], ["Se", "4a", 0.241, 0.379, 0.0536]]}}, "measured": ["Measured at an unlisted temperature: a = 7.576 Å, b = 12.619 Å and c = 17.654 Å (Morris et al., Chemistry of Materials, 2013; COD 4001807). The relaxed volume is 5.5% larger. In the measured cell, the relaxed fractional coordinates put every atom within 0.16 Å of its measured place. One Cs atom's nearest Cs in the measured crystal lies at 4.28 Å, and in the relaxed one those two lie 4.58 Å apart. Either the calculation or the measurement may be at fault, since published coordinates are often much less sure than the cell."], "notes_on_the_results": {"notes": ["Relaxed Cs₂ZnGe₃Se₈: space group P2_12_12_1, 56 atoms in the primitive cell, 31.79 Å³ per atom, 4.41 g/cm³", "Neighbours: Cs1 has 10 Se at 3.67 to 4.46 Å and 5 Ge at 4.45 to 4.73 Å [1 more Se at 4.72 Å]. Cs2 has 9 Se at 3.66 to 3.92 Å. Zn has 4 Se (1 at 2.46, 1 at 2.47 and 2 at 2.48 Å) [ZnSe₄ tetrahedron, angles 101 to 114°]. Ge1, Ge2 and Ge3 have 4 Se at 2.29 to 2.42 Å [GeSe₄ tetrahedron, angles 96 to 117°]. Se1 and Se8 have 2 Ge at 2.37 to 2.42 Å (83 to 102° apart) and 3 Cs at 3.77 to 4.22 Å. Se2 has 2 Ge at 2.37 and 2.41 Å (101° apart) and 3 Cs (1 at 3.83, 1 at 3.90 and 1 at 4.46 Å). Se3 and Se6 have 1 Ge at 2.29 to 2.32 Å, 1 Zn at 2.47 to 2.48 Å (Ge–Se–Zn 98 to 106°) and 2 Cs at 3.66 to 3.84 Å. Se4 has 1 Ge at 2.30 Å, 1 Zn at 2.48 Å (Ge–Se–Zn 99°) and 3 Cs (1 at 3.89, 1 at 3.91 and 1 at 3.92 Å). Se5 has 2 Ge at 2.39 and 2.40 Å (83° apart) and 2 Cs at 3.85 and 4.01 Å. Se7 has 1 Ge at 2.32 Å, 1 Zn at 2.46 Å (Ge–Se–Zn 106°) and 1 Cs at 3.72 Å. The shortest Ge–Ge distance is 3.19 Å and Zn–Ge 3.60 Å.", "Formation energy: −0.796 eV per atom, from bcc Cs (space group Im-3m), hcp Zn (space group P6_3/mmc), Ge (space group Fd-3m) and trigonal Se (space group P3_121).", "Magnetism: no moments.", "r²SCAN had relaxed the crystal to 31.84 Å³ per atom.", "Band gap (r²SCANh): 2.40 eV, direct, at Γ. On this structure r²SCAN's gap is 1.81 eV, and direct."]}, "run_times": {"this_calculation": ["The learned potential PET-MAD, first guess at the structure, which DFT may not use (56 atoms): 11 s on 4 vCPUs (Intel Xeon).", "r²SCAN single point, 4 runs (56 atoms): from 46 s (6 k-points, spin-polarised) to 2.5 min (45 k-points) on 16 vCPUs, summing to 5.8 min.", "r²SCAN single point, 2 runs (56 atoms, 2 k-points): 22 to 23 s each on 4 vCPUs (AMD EPYC).", "r²SCAN relaxation, 3 runs (56 atoms): from 21 s (2 k-points, 6 steps) to 3.4 min (45 k-points, 7 steps) on 16 vCPUs (AMD EPYC), summing to 5.6 min.", "r²SCANh relaxation (56 atoms, 2 k-points, 7 steps): 4.7 min on 32 vCPUs (AMD EPYC).", "r²SCANh single point (56 atoms, 2 k-points): 49 s on 32 vCPUs (AMD EPYC).", "r²SCAN single point with band energies, 2 runs (56 atoms, 6 k-points): 67 s (bands at 4 k-points) and 2.6 min (bands at 27 k-points) on 16 vCPUs (AMD EPYC).", "r²SCANh single point with band energies (56 atoms, 4 k-points, bands at 1 k-point): 3.0 min on 32 vCPUs (AMD EPYC).", "Together these used 8.6 vCPU-hours."]}}